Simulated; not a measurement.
{"formula": "Nd4B4O11F2", "space_group": "C2/c", "property": "elastic stiffness", "method": {"name": "r²SCAN, from the stresses under strains of about 1% with the atoms relaxed, at 0 K", "program": "our DFT code", "known_error": "In our tests of r²SCAN on semiconductors and insulators without moments, the bulk modulus was typically 6% from the measured one (167 crystals), and the shear modulus 4%, mostly too high (57)."}, "notes": ["The constants are the independent ones, in Voigt's notation, with x along a and y in the plane of a and b.", "The first three moduli are a polycrystal's, as Hill's means of Reuss's and Voigt's bounds, and they give the sound speeds and the Debye temperature. The hydrostatic bulk modulus is a single crystal's, in the limit of zero pressure. The minimum conductivity is Cahill's estimate of what vibrations alone would carry in the same solid fully disordered, at high temperature, and isn't the crystal's.", "An elastically stable crystal can still have unstable vibrations.", "With 4f held in the core, any softening from those electrons' order or their response to a strain is left out. In our tests on 19 such crystals of trivalent lanthanides, eight of them elements, the bulk modulus was typically 4% from the measured one.", "The remaining notes are on the crystal's structure and ground state.", "Nd is calculated as trivalent, with its 4f electrons held in the core, so their moment and levels are left out. Its PAW file is pslibrary's, regenerated with an added f projector that was set by agreement with VASP.", "The gap in r²SCAN is usually too narrow, but the 4f levels that are left out, above all Pr's and Tb's, can really lie inside a wide gap, and make the real one narrower still."], "values": {"bulk_modulus_GPa": 151, "shear_modulus_GPa": 73.0, "young_modulus_GPa": 189, "poisson_ratio": 0.29, "elastically_stable": true, "elastic_constants_GPa": {"C11": 262, "C12": 94.0, "C13": 85.1, "C22": 258, "C23": 117, "C33": 255, "C44": 73.2, "C55": 65.2, "C66": 71.2, "C15": -15.2, "C25": -5.8, "C35": -3.6, "C46": -10.6}, "density_g_per_cm3": 6.07, "hydrostatic_bulk_modulus_GPa": 151, "bulk_modulus_bounds_GPa": [151, 152], "shear_modulus_bounds_GPa": [72.0, 73.9], "universal_anisotropy_index": 0.14, "bulk_over_shear_modulus": 2.07, "young_moduli_along_x_y_z_GPa": [216, 192, 194], "linear_compressibilities_along_x_y_z_per_TPa": [2.43, 2.01, 2.2], "longitudinal_sound_speed_km_per_s": 6.4, "transverse_sound_speed_km_per_s": 3.47, "mean_sound_speed_km_per_s": 3.87, "debye_temperature_K": 520, "minimum_lattice_thermal_conductivity_W_per_m_K": 1.5}, "structure": {"cell": {"a": 13.885, "b": 4.706, "c": 13.971, "beta": 91.07}, "sites": [["Nd", "8f", 0.0583, 0.0262, 0.3707], ["Nd", "8f", 0.2211, 0.0228, 0.1283], ["B", "8f", 0.0925, 0.4818, 0.215], ["B", "8f", 0.0944, 0.4503, 0.5271], ["O", "4e", 0, 0.358, 0.25], ["O", "8f", 0.0804, 0.164, 0.5371], ["O", "8f", 0.0876, 0.376, 0.1073], ["O", "8f", 0.0997, 0.2206, 0.7253], ["O", "8f", 0.1125, 0.444, 0.9383], ["O", "8f", 0.171, 0.3192, 0.2574], ["F", "8f", 0.23, 0.0217, 0.4244]], "relaxed_in": "r²SCAN", "starting_structure": "a calculated one from the Materials Project"}, "ground_state": {"method": "r²SCAN", "program": "our DFT code", "energy_above_hull_meV_per_atom": 0, "magnetic_order_without_4f_moments": "none"}, "run_times": {"this_property": ["Our DFT code, r²SCAN relaxation in a fixed cell for the elastic constants, 9 runs (42 atoms, 48 k-points): from 34 s to 1.7 min (both of those: 6 steps) on 16 vCPUs (Intel Xeon), summing to 8.5 min."]}}